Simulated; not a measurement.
{"formula": "TcBr2", "space_group": "C2/m", "property": "spin–orbit splittings at the band edges", "method": {"name": "r²SCAN with spin–orbit coupling", "program": "dft", "known_error": "In our tests on 11 semiconductors with no atom heavier than tellurium, r²SCAN's split-off energies were typically 5% under the measured ones (in Carrier and Wei, arXiv:cond-mat/0403409), while its gaps are usually too narrow, and its spin splittings have had only one test against measurement (Sakano et al., arXiv:1205.3005)."}, "notes": ["The bands, and so the gap, were made self-consistent with spin–orbit coupling, with no atom moved.", "The crystal has an inversion, which with time reversal keeps every level twofold, so no band's spins are split.", "Coordinates of k are in the reciprocal axes of the conventional cell."], "caution": "The crystal's structure or ground state is in some doubt; see the notes after the results.", "values": {"r²SCAN_gap_without_the_coupling_eV": 0.79, "r²SCAN_gap_with_the_coupling_eV": 0.79, "valence_top_at": "near k = (0.33, 0.5, 0)", "conduction_bottom_at": "near k = (1, 0.24, 0)", "valence_spin_splitting_meV": 0, "valence_spin_splitting_coefficient_α_eV_Å": 0, "conduction_spin_splitting_meV": 0, "conduction_spin_splitting_coefficient_α_eV_Å": 0}, "structure": {"cell": {"a": 13.127, "b": 3.603, "c": 7.276, "beta": 110.21}, "sites": [["Tc", "4i", 0.014, 0, 0.152], ["Br", "4i", 0.3448, 0, 0.7115], ["Br", "4i", 0.3897, 0, 0.2018]], "relaxed_in": "r²SCAN+rVV10", "starting_structure": "a calculated one from the Alexandria database"}, "ground_state": {"method": "r²SCAN+rVV10", "program": "dft", "energy_above_hull_meV_per_atom": 24, "magnetic_order": "none"}, "notes_on_the_results": {"notes": ["Without the coupling, neither edge is a threefold level that lies clear of the other bands, so no split-off energy is given.", "The remaining notes are on the crystal's structure and ground state.", "At its size, the gap in r²SCAN+rVV10 is typically 20 to 40% too narrow, by our tests, and can be under half the real one."]}, "run_times": {"this_property": ["r²SCAN single point, 2 runs (6 atoms): 7 s (64 k-points) and 9 s (225 k-points) on 4 vCPUs.", "r²SCAN single point with band energies (6 atoms, 144 k-points, bands at 216 k-points): 9 s on 16 vCPUs (AMD EPYC).", "r²SCAN single point with band energies (6 atoms, 144 k-points, bands at 54 k-points): 17 s on 4 vCPUs (Intel Xeon).", "r²SCAN+SOC single point with band energies (6 atoms, 96 k-points, with a search for the band edges over many further k-points): 8 s on 16 vCPUs (AMD EPYC).", "Together these used 6.7 vCPU-minutes."]}}